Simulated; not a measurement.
{"formula": "NaCuUSe3", "space_group": "Cmcm", "property": "relaxed structure and formation energy", "method": {"name": "r²SCAN", "program": "dft", "known_error": "On compounds of Pa to Cm in our tests, with or without rVV10, it missed over 50 measured formation enthalpies by 0.07 to 0.08 eV per atom and 147 volumes by 2.2% on average. Its competing phases and elements may have used any of our builds. Put on one zero, their energies agreed within 0.13 meV per atom in nine of ten, but about one magnetic run in fifty ended in another state."}, "notes": ["A learned potential took the relaxation's first steps, and DFT finished it. No distortion of lower symmetry was looked for, except any that an order of spins or orbitals brings, so the crystal may be unstable against one.", "The values with spin–orbit coupling rest on a further run, with no atom moved and the spins started along c. All the others leave it out. With Pa to Cm we haven't tested the coupling's effect on the formation energy against measurement, and it can differ much between functionals and between programs.", "The hull is built from a list of measured and predicted phases of these elements, in the same method. Most of those were relaxed by a learned potential and then loosely by DFT, which in a few left the potential's cell as it was.", "In our tests the cohesive energies of 22 transition metals missed by 0.4 eV per atom on average, and a compound carries its elements' errors in proportion.", "In our tests the cohesive energies of Th to Cm missed by up to 1 eV per atom.", "A label such as Se1 counts that element's sites, in the structure's order.", "The formation energy is relative to bcc Na, fcc Cu, α-U and trigonal Se.", "Our list of phases has no other structure of this formula, so none was compared.", "A partly filled 5f shell has several states in r²SCAN, and a calculation can end in one that is up to 0.1 eV per atom above the lowest, with another gap and another ranking of the magnetic orders.", "The moments on uranium are the spins alone, without the orbital moment, which opposes the spin and is usually as large or larger. The real moments on uranium, and their order, may be quite different, or they may vanish.", "Uranium has no stable isotope, so this crystal is radioactive.", "With spin–orbit coupling a gap in r²SCAN is usually too narrow, so it needn't be nearer the real one than the gap without.", "r²SCAN can choose the wrong magnetic order, or give one to a crystal that really has none."], "caution": "Some of these results are doubtful; see the notes after them.", "structure": {"cell": {"a": 4.054, "b": 13.469, "c": 10.74}, "sites": [["Na", "4c", 0, 0.2456, 0.25], ["Cu", "4c", 0, 0.5276, 0.25], ["U", "4a", 0, 0, 0], ["Se", "4c", 0, 0.9217, 0.25], ["Se", "8f", 0, 0.3632, 0.5723]], "relaxed_in": "r²SCAN", "before_relaxation": {"source": "a calculated one from the Alexandria database", "space_group": "Cmcm", "cell": {"a": 4.047, "b": 13.66, "c": 10.653}, "sites": [["Na", "4c", 0, 0.2434, 0.25], ["Cu", "4c", 0, 0.5259, 0.25], ["U", "4a", 0, 0, 0], ["Se", "4c", 0, 0.9201, 0.25], ["Se", "8f", 0, 0.3648, 0.5692]]}}, "values": {"formation_energy_eV_per_atom": -1.26, "energy_above_hull_meV_per_atom": 0, "cohesive_energy_eV_per_atom": 4.26, "band_gap_eV": 0.38, "gap_is_direct": false, "least_direct_gap_eV": 0.6, "density_g_per_cm3": 6.36, "volume_Å3_per_atom": 24.43, "magnetic_order": "ferromagnetic", "kind_of_order_is_decided_in_this_method": false, "net_moment_μB_per_formula_unit": 2.0, "formation_energy_with_spin_orbit_eV_per_atom": -1.259, "band_gap_with_spin_orbit_eV": 0.0, "dimensions_of_bonding": 3, "is_polar": false, "nearest_neighbours_Å": {"Cu–Se": 2.41, "U–Se": 2.85, "Na–Se": 3.12}, "neighbours": {"Na": "6 Se (2 at 3.12 and 4 at 3.15 Å) [NaSe₆ trigonal prism]", "Cu": "4 Se (2 at 2.41 and 2 at 2.48 Å) [CuSe₄ tetrahedron]", "U": "6 Se (4 at 2.85 and 2 at 2.88 Å) [USe₆ octahedron]", "Se1": "2 Cu at 2.48 Å (110° apart), 2 U at 2.88 Å and 2 Na at 3.12 Å", "Se2": "1 Cu at 2.41 Å, 2 U at 2.85 Å and 2 Na at 3.15 Å"}, "shortest_distances_of_other_pairs_Å": {"Cu–U": 3.38, "Na–Cu": 3.57}, "lowest_mixture_of_other_formulas": [{"formula": "Na2USe3", "space_group": "C2/m", "share_of_atoms": 0.5, "formation_energy_eV_per_atom": -1.569, "structure_is_by_analogy": true}, {"formula": "Cu2U3Se7", "space_group": "P6_3", "share_of_atoms": 0.273, "formation_energy_eV_per_atom": -1.254, "structure_is_from": "the Materials Project"}, {"formula": "Cu7USe6", "space_group": "R3", "share_of_atoms": 0.212, "formation_energy_eV_per_atom": -0.495, "structure_is_by_analogy": true}, {"formula": "Cu", "share_of_atoms": 0.015}], "energy_above_that_mixture_meV_per_atom": -28}, "notes_on_the_results": {"notes": ["Another state ties with parallel spins, which are shown by convention.", "Through its 6 Se, Na shares faces with 2 Na, edges with 3 Cu and 2 U, and corners with 2 Cu and 8 U. Through its 4 Se, Cu shares edges with 3 Na and 4 U, and corners with 2 Na and 2 Cu (Cu–Se–Cu 110°). Through its 6 Se, U shares edges with 2 Na, 4 Cu and 2 U, and corners with 8 Na and 2 U (U–Se–U 137°).", "The relaxed crystal is itself among the listed phases, one from OQMD.", "The magnetic order is undecided, since the lowest states are too close to rank with confidence.", "The gap depends on the order: in r²SCAN and on the same k-points, another state, with opposed spins and no net moment, has a gap that is 0.05 eV wider.", "The band gap is indirect, from Γ to a point near k = (0.38, 1, 0). Both edges of the gap belong to the majority spin. The least direct gap within one spin lies at a point near k = (0.27, 0.86, 0). r²SCAN puts the filled 5f levels of uranium too high and the empty ones too low, so the real gap may be much wider than r²SCAN's. Here k is in the reciprocal axes of the conventional cell.", "With spin–orbit coupling it has no gap, as the valence and conduction bands, of both spins together, overlap by at least 0.98 eV."]}, "run_times": {"relaxation_and_ground_state": ["The learned potential PET-OMat, first guess at the structure, which DFT may not use (12 atoms): 9 s on 4 vCPUs (Intel Xeon).", "r²SCAN single point, 4 runs (12 atoms): from 19 s (80 k-points, light settings) to 59 s (48 k-points, spin-polarised) on 4 vCPUs (Intel Xeon), summing to 2.9 min.", "r²SCAN single point, 13 runs (spin-polarised): from 14 s (12 atoms, 80 k-points, light settings) to 2.7 min (24 atoms, 80 k-points) on 16 vCPUs (Intel Xeon), summing to 11 min.", "r²SCAN relaxation, 3 runs (spin-polarised): from 5.1 min (12 atoms, 80 k-points, 7 steps) to 59 min (24 atoms, 80 k-points, 9 steps) on 16 vCPUs (Intel Xeon), summing to 72 min.", "r²SCAN relaxation (24 atoms, 81 k-points, spin-polarised, 4 steps): 13 min on 32 vCPUs (Intel Xeon).", "r²SCAN relaxation, with its SCF unconverged (24 atoms, 80 k-points, spin-polarised, 2 steps): 13 min on 16 vCPUs (Intel Xeon).", "r²SCAN single point (24 atoms, 81 k-points, spin-polarised): 16 min on 16 vCPUs (Intel Xeon).", "r²SCAN single point with band energies, 3 runs (12 atoms, 160 k-points, spin-polarised): from 28 s (bands at 21 k-points) to 42 s (bands at 100 k-points) on 16 vCPUs (Intel Xeon), summing to 1.8 min.", "r²SCAN single point with band energies (12 atoms, 48 k-points, bands at 19 k-points, spin-polarised): 48 s on 4 vCPUs (Intel Xeon).", "r²SCAN+SOC single point with band energies (12 atoms, 48 k-points, bands at 19 k-points): 75 s on 16 vCPUs (Intel Xeon).", "Together these used 38 vCPU-hours."]}}